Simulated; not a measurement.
{"formula": "Ti2TaAuC", "space_group": "P4/mmm", "property": "plasma frequency and Fermi velocity", "method": {"name": "r²SCAN", "program": "The DFT code and BoltzTraP2 26.3.1", "known_error": "In our tests on 28 metals, its plasma frequencies missed the measured ones by 13% in the median and were mostly too high, most of all in the magnets Fe and FeSn, at 1.7 and 2.6 times the measured."}, "notes": ["BoltzTraP2 interpolated the bands from 252 irreducible k-points. The sums over the Fermi surface are at 300 K, without spin–orbit coupling. The plasma frequency is Drude's, unscreened. All electrons are taken to have one mean free path λ, which isn't calculated. Correlations that make electrons heavier are left out.", "These are the figures of the magnetic order that is given, and can change much with that order."], "caution": "The crystal's structure or ground state is in some doubt; see the notes after the results.", "values": {"plasma_frequency_eV": 2.9, "rms_fermi_velocity_1e5_m_per_s": 2.41, "resistivity_times_mean_free_path_1e-16_ohm_m2": 16.6, "lowest_plasma_frequency_eV": 2.62, "highest_plasma_frequency_eV": 3.39, "resistivity_times_mean_free_path_along_best_axis_1e-16_ohm_m2": 12.9, "resistivity_times_mean_free_path_along_worst_axis_1e-16_ohm_m2": 19.5, "spin_polarisation_of_current_percent": -9}, "structure": {"cell": {"a": 4.165, "c": 4.268}, "sites": [["Ti", "2e", 0, 0.5, 0.5], ["Ta", "1a", 0, 0, 0], ["Au", "1c", 0.5, 0.5, 0], ["C", "1b", 0, 0, 0.5]], "relaxed_in": "r²SCAN", "starting_structure": "a calculated one from the Alexandria database"}, "ground_state": {"method": "r²SCAN", "program": "dft", "energy_above_hull_meV_per_atom": 106, "magnetic_order": "ferromagnetic"}, "notes_on_the_results": {"notes": ["The plasma frequency is 2.62 eV in the ab plane and 3.39 along c, with a root mean square of 2.90.", "The resistivity times λ is 19.5 × 10⁻¹⁶ Ω m² in the ab plane and 12.9 along c, with a harmonic mean of 16.6.", "The mean plasma frequency is 1.95 eV for the majority spin and 2.14 eV for the minority spin, which add in squares. In these sums the two spins have 0.67 and 0.15 states per eV and atom, with root-mean-square velocities of 1.79 and 4.19 × 10⁵ m/s. With one relaxation time, the current's spin polarisation is 9%, in favour of the minority spin.", "The remaining notes are on the crystal's structure and ground state.", "DFT often gives a metal weak moments that the real one lacks, so this one's may not be real."]}, "run_times": {"this_property": ["r²SCAN single point with band energies (5 atoms, 1,152 k-points, bands at 105 k-points, spin-polarised): 21 s on 4 vCPUs (Intel Xeon).", "r²SCAN single point with band energies, 2 runs (5 atoms, 1,152 k-points, spin-polarised): 12 s (bands at 320 k-points) and 15 s (bands at 252 k-points) on 16 vCPUs.", "BoltzTraP2, band interpolation and Boltzmann transport, 2 runs (5 atoms): 4 s (7 bands, 105 irreducible k-points) and 6 s (9 bands, 252 irreducible k-points) on 4 vCPUs (AMD EPYC).", "Together these used 9.3 vCPU-minutes."]}}